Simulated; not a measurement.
{"formula": "Sc6Ni2In", "space_group": "Immm", "property": "Bader charges", "method": {"name": "r²SCAN, with Bader's analysis of the density", "program": "our DFT code", "known_error": "In our tests on over 100 crystals, our DFT code's and VASP's mean charges of an element differed by 0.01 e in the median, and by about 0.3 e at most, in perchlorates, where our DFT code's match a calculation with all the electrons."}, "notes": ["Sites are numbered by element in the order of the structure's list, and are given only where an element's atoms differ by 0.05 e or more.", "A Bader charge is not an oxidation state: in a salt it's usually smaller, and in an alloy it also counts how the atoms share the space.", "Our own script averages the atoms' charges, and gives any maximum of the density on a bond between two like atoms of a non-metal or metalloid to those atoms.", "Electrons between the atoms, as in an electride, count as an atom's unless the density has a maximum there."], "values": {"mean_charges_e": {"Sc": 1.15, "Ni": -2.25, "In": -2.37}, "charges_of_unlike_sites_e": {"Sc1": 0.87, "Sc2": 1.27, "Sc3": 1.3, "Ni1": -2.13, "Ni2": -2.38, "In1": -2.66, "In2": -2.08}, "mean_basin_volumes_Å3": {"Sc": 15.3, "Ni": 26.3, "In": 39.9}}, "structure": {"cell": {"a": 8.82, "b": 8.947, "c": 9.347}, "sites": [["Sc", "8l", 0, 0.2862, 0.2324], ["Sc", "8m", 0.2018, 0, 0.1764], ["Sc", "8n", 0.2912, 0.3129, 0], ["Ni", "4g", 0, 0.1436, 0], ["Ni", "4i", 0, 0, 0.3719], ["In", "2b", 0, 0.5, 0.5], ["In", "2d", 0.5, 0, 0.5]], "relaxed_in": "r²SCAN", "starting_structure": "a calculated one from the Alexandria database"}, "ground_state": {"method": "r²SCAN", "program": "our DFT code", "energy_above_hull_meV_per_atom": 3, "magnetic_order": "none"}, "run_times": {"this_property": ["Our DFT code, r²SCAN single point with Bader charges (18 atoms, 256 k-points): 29 s on 16 vCPUs (AMD EPYC)."]}}